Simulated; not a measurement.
{"film": "amorphous In–Zn oxide (In:Zn = 1:5)", "defect": "one added H", "method": "Plane-wave PAW DFT in VASP 6.6.1, with the potentials In_d, Ga_d_GW, Zn, O and H, at 450 eV, in a periodic amorphous cell of about 72 metal atoms, made self-consistent at the one k-point (¼, ¼, ¼). Each run begins with a rough one in PBEsol, which in a charged cell gives a BRMIX warning, as it starts from neutral atoms. Every run is a single point at a structure that r²SCAN relaxed in our DFT code, in a cell that a learned potential had quenched. A defect's structure is a minimum from a search about one site. It needn't be the lowest there, nor its charge the stable one. The cell has one defect for about 100 O, and a uniform background cancels any charge. Its O are matched to the perfect film's by the least movement, which also names any vacant site, and a distance from the defect is from the nearest of that site and its H. r²SCAN and LAK are meta-GGAs, and HSE06 is a screened hybrid. A quadrupole coupling, as NMR sees it, is C_Q = eQV_zz/h, where V_zz is the largest principal value in size of the electric field gradient at the nucleus, with the atoms at rest and no spin. η is that tensor's asymmetry, from 0 to 1, and near 1 the sign of C_Q means little. Q is 2.85783 for ²H, −25.58 for ¹⁷O, 772 for ¹¹⁵In, 107 for ⁷¹Ga and 122 for ⁶⁷Zn, in mb (Pyykkö, Mol. Phys. 116, 1328, 2018), the last good to 8%. The cores are frozen, so their polarisation is left out. The atoms described are any H, any hydroxyl's O, the nearest metal to any H on metal and, where electrons are trapped, the nearby metal or pair of metals whose spheres gain most s electrons in r²SCAN. Beside an H, those must also match the metals that hold the electrons in our DFT code. If that leaves no O or no metal, the most changed one is added, which is that within 4 Å whose 1s level the defect moves most, up or down. In, Ga and Zn count as bonded to O within 2.65, 2.35 and 2.5 Å, and to H within 2.45, 2.2 and 2.25, and H to O within 1.3.", "film's_making": "The film is modelled by 6 cubic, periodic and stoichiometric cells of 150 atoms, with no surface and no hydrogen of their own. A learned potential cooled each from a melt, at 30 K/ps from 1,900 to 700 K, at no pressure. Most compositions were cooled more slowly, but those like this one then tend to crystallise. 2 more of this film's cells were dropped for beginning to crystallise. r²SCAN relaxed the cells to zero pressure, though a cube keeps a shear stress of about 1 GPa, and aged them: it put a vacancy (neutral, and +2) or a proton at each O, or a hydride beside each metal atom, relaxed, undid that and relaxed again, and kept any form that was over 0.04 eV lower with no O–O or metal–metal bond. A wider search can still find lower ones. A sputtered or ALD film isn't made so, and its structure may differ.", "known_errors": "Against PySCF's r²SCAN with all electrons in 11 small molecules, the gradients at In, Ga and Zn were on average 10 to 12% too small with the usual potentials, and 2 to 4% with semicore ones, which free the next s and p shells. With either they were about 4% too small at O, and 3% too large at H. In four cells of amorphous InGaZnO₄, semicore potentials raised In's by 10%, Ga's by 9% and Zn's by 4%. No value here is corrected for that. In five defects' cells with the usual potentials, a cutoff of 600 eV or four k-points moved an element's in r²SCAN by under 1% on average. No larger cell was tried, and no second code has repeated a film.", "lab_check": "Against seven measured couplings of Zn, Ga and O in crystalline oxides and hydroxides, r²SCAN's median miss was 20%, which misses our bar of 15%, LAK's 20% and HSE06's 18%. r²SCAN's were 20 to 26% too small at three Ga, 43% at the one Zn, and up to 17% too large at three O. With semicore potentials, which we tried afterwards, its median miss was 18%. We found none at In or H, or in a film.", "series": "Quadrupole couplings: added H atoms in amorphous In–Zn oxide (In:Zn = 1:5)", "cell": {"name": "cell 1, site 129", "atoms_with_no_defect": "In12 Zn60 O78", "side_Å": 12.31, "film's_density_g/cm³": 5.92}, "charge": "−1", "hydrogen_is": "a hydroxyl", "atoms_within_4_Å_of_the_defect_or_described_below,_by_their_numbers_in_this_cell,_xyz_in_Å": "H 150: 0.00 0.00 0.00; O 79: -0.61 -0.67 -0.37; In 3: 0.46 2.19 -0.58; Zn 17: 0.60 -1.55 -1.72; Zn 20: -1.25 -1.59 1.42; Zn 43: 2.47 0.52 0.29; Zn 69: -1.92 0.10 -1.71; O 126: -0.84 2.12 1.76; O 89: -1.02 1.83 -2.19; O 129: 0.53 -2.09 2.14; O 138: 0.91 -0.24 -3.11; O 73: 2.00 -2.49 -0.81; O 75: -2.91 -0.50 1.58; Zn 30: -1.79 0.78 2.77; Zn 56: 2.15 -2.57 1.13; O 147: 2.97 -0.48 2.01; O 124: -2.25 -2.86 0.22; O 106: 3.69 -0.13 -1.17; O 139: 2.09 2.72 -1.95; O 78: -3.73 -0.45 -1.35", "about_this_form": ["Its H is bonded as at charge +1, and metals nearby trap the two further electrons. Except in Ga-rich films with no In, such forms nearly always lie over their site's form at +1 in HSE06, even with the Fermi level at the conduction edge."], "nuclei": [{"nucleus": "²H of atom 150", "is": "a hydroxyl's H", "neighbours_(and_how_many_O_each_metal_has)": "nearest O at 0.977 and 2.88 Å; its O has Zn at 2.01 Å (4 O), Zn at 2.03 Å (4 O), Zn at 2.10 Å (4 O)", "C_Q_MHz": {"r²SCAN": 0.262, "LAK": 0.26, "HSE06": 0.264}, "η": {"r²SCAN": 0.04, "LAK": 0.04, "HSE06": 0.04}}, {"nucleus": "¹⁷O of atom 79", "is": "a hydroxyl's O", "neighbours_(and_how_many_O_each_metal_has)": "Zn at 2.01 Å (4 O), Zn at 2.03 Å (4 O), Zn at 2.10 Å (4 O); H at 0.977 Å", "from_the_defect_Å": 0.98, "in_the_perfect_film": "Zn at 1.97 Å (4 O), Zn at 2.00 Å (4 O), Zn at 2.05 Å (4 O), In at 2.17 Å (5 O)", "moved_from_there_Å": 0.47, "in_the_perfect_film_in_r²SCAN": {"C_Q_MHz": -1.76, "η": 0.7}, "C_Q_MHz": {"r²SCAN": -5.56, "LAK": -5.83, "HSE06": -5.59}, "η": {"r²SCAN": 0.12, "LAK": 0.09, "HSE06": 0.13}}, {"nucleus": "¹¹⁵In of atom 3", "is": "a metal with a share of the trapped electrons", "neighbours": "O at 2.09, 2.19 and 2.22 Å; nearest metal Zn at 2.75 Å", "from_the_defect_Å": 2.31, "in_the_perfect_film": "O at 2.12, 2.13, 2.14, 2.17 and 2.24 Å; nearest metal Zn at 2.79 Å", "moved_from_there_Å": 0.6, "s_electrons_gained_in_r²SCAN": 0.15, "in_the_perfect_film_in_r²SCAN": {"C_Q_MHz": -154, "η": 0.22}, "C_Q_MHz": {"r²SCAN": -304, "LAK": -315, "HSE06": -330}, "η": {"r²SCAN": 0.21, "LAK": 0.21, "HSE06": 0.22}}, {"nucleus": "⁶⁷Zn of atom 43", "is": "a metal with a share of the trapped electrons", "neighbours": "O at 2.01, 2.05 and 2.21 Å; nearest metal Zn at 2.68 Å", "from_the_defect_Å": 2.54, "in_the_perfect_film": "O at 1.98, 1.99, 2.01 and 2.13 Å; nearest metal Zn at 2.64 Å", "moved_from_there_Å": 0.54, "s_electrons_gained_in_r²SCAN": 0.07, "in_the_perfect_film_in_r²SCAN": {"C_Q_MHz": 20.9, "η": 0.82}, "C_Q_MHz": {"r²SCAN": 20.3, "LAK": 21.3, "HSE06": 21.0}, "η": {"r²SCAN": 0.23, "LAK": 0.29, "HSE06": 0.27}}], "other_atoms_within_4_Å": {"columns": "the atom (and its neighbours), its distance from the defect in Å, C_Q in MHz in the perfect film in r²SCAN, the same here in r²SCAN, LAK and HSE06, and η here in r²SCAN", "rows": ["Zn 17 (4 O) 2.39 15.7 -16.9 -17.2 -17.5 0.18", "Zn 20 (4 O) 2.46 -14.8 -20.7 -21.3 -21.7 0.82", "Zn 69 (4 O) 2.57 -20.0 -20.6 -20.9 -21.5 0.32", "O 126 (Zn3, was InZn3) 2.88 -1.73 2.93 2.91 3.04 0.30", "O 89 (InZn3) 3.03 -2.03 -1.45 -1.46 -1.46 0.70", "O 129 (Zn4) 3.04 -2.14 -2.66 -2.52 -2.73 0.76", "O 138 (InZn3) 3.25 2.24 2.37 2.29 2.42 0.85", "O 73 (Zn4) 3.29 -1.75 -1.06 1.10 -1.08 0.99", "O 75 (InZn3) 3.35 5.83 5.63 5.26 5.86 0.45", "Zn 30 (4 O) 3.39 23.9 24.1 24.5 -24.8 0.96", "Zn 56 (5 O) 3.53 23.0 21.8 22.2 -22.5 0.99", "O 147 (Zn5) 3.61 -1.97 -1.01 -0.97 -1.05 0.96", "O 124 (InZn3) 3.65 2.61 -2.45 -2.31 -2.54 0.78", "O 106 (InZn3, was Zn4) 3.87 -2.29 -1.82 -1.75 -1.84 0.81", "O 139 (In2Zn2) 3.95 -1.53 -2.34 -2.24 -2.50 0.49", "O 78 (InZn3) 3.99 2.05 1.99 1.86 2.12 0.93"]}, "run_times": ["r²SCAN ground state, with core levels and field gradients, in VASP, 2 runs (150 to 151 atoms): 479 to 497 s each on 16 vCPUs (AMD EPYC).", "LAK ground state, with core levels and field gradients, in VASP (151 atoms): 442 s on 16 vCPUs (AMD EPYC).", "HSE06 ground state, with core levels and field gradients, in VASP (151 atoms): 1,653 s on 16 vCPUs (AMD EPYC)."]}